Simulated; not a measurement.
{"formula": "DyFeO3", "space_group": "Pnma", "property": "relaxed structure and ground state", "method": {"name": "revPBE+D3", "program": "our DFT code", "in_general": "The crystal is relaxed with density functional theory in our DFT code, a plane-wave PAW code, using revPBE+D3, with spin. That is revPBE, a GGA functional, with the D3(BJ) correction for dispersion forces. DFT starts from a learned potential's guess (PET-MAD or PET-OMat) where that lies near the starting structure, and from the starting structure too where the guess goes far. A few collinear magnetic orders are tried wherever a moment survives, and the relaxation keeps the starting symmetry unless such an order lowers it. All this is at 0 K, for perfectly ordered crystals, without zero-point energy, spin–orbit coupling or a Hubbard U.", "caveats": ["Holding 4f in the core can leave false steps in formation energy against La and Lu, which keep it in the valence. We haven't measured them in revPBE+D3. A frozen 4f shell overstates the lanthanides' contraction. In our r²SCAN tests against measured cells, insulators' volumes were typically 2% too large with Pr or Nd and 1 to 2% too small with Dy to Tm, against 0.5% too large with Y, La or Lu.", "Our PAW files hold the 4f electrons of Dy in the core, as those of a trivalent ion, so its 4f moments and levels are left out unless a method treats that shell by name."]}, "notes": ["Dy is calculated as trivalent, with its 4f electrons held in the core, so their moment and levels are left out. Its PAW file is pslibrary's, regenerated by Quantum ESPRESSO 7.5's atomic code with an added f projector that was set by agreement with VASP.", "Holding 4f in the core can leave false steps in formation energy against La and Lu, which keep it in the valence. We haven't measured them in revPBE+D3. A frozen 4f shell overstates the lanthanides' contraction. In our r²SCAN tests against measured cells, insulators' volumes were typically 2% too large with Pr or Nd and 1 to 2% too small with Dy to Tm, against 0.5% too large with Y, La or Lu."], "values": {"volume_Å3_per_atom": 11.24, "density_g_per_cm3": 7.87, "formation_energy_eV_per_atom": -2.425, "band_gap_eV": 0.63, "least_direct_gap_eV": 0.63, "magnetic_order_without_4f_moments": "antiferromagnetic", "net_spin_moment_without_4f_moments_μB_per_formula_unit": 0.0, "largest_atomic_spin_moment_without_4f_moments_μB": 3.54}, "structure": {"cell": {"a": 5.635, "b": 7.595, "c": 5.255}, "sites": [["Dy", "4c", 0.0732, 0.25, 0.4791], ["Fe", "4a", 0, 0, 0], ["O", "4c", 0.461, 0.25, 0.6135], ["O", "8d", 0.1937, 0.5577, 0.6912]], "relaxed_in": "revPBE+D3", "starting_structure": "a measured one from the Crystallography Open Database", "before_relaxation": {"space_group": "Pnma", "cell": {"a": 5.596, "b": 7.629, "c": 5.301}, "sites": [["Dy", "4c", 0.0666, 0.25, 0.4828], ["Fe", "4a", 0, 0, 0], ["O", "4c", 0.4626, 0.25, 0.6081], ["O", "8d", 0.1967, 0.5557, 0.6925]]}}, "measured": ["Measured at 293 K: a = 5.596 Å, b = 7.629 Å and c = 5.301 Å (Streltsov and Ishizawa, Acta Crystallographica B, 1999; COD 2003125). The relaxed volume is 0.6% smaller. In the measured cell, the relaxed fractional coordinates put every atom within 0.05 Å of its measured place."], "notes_on_the_results": {"notes": ["Relaxed DyFeO₃: space group Pnma, 20 atoms in the primitive cell, 11.24 Å³ per atom, 7.87 g/cm³", "Neighbours: Dy has 8 O at 2.23 to 2.68 Å [1 more O at 3.18 Å]. Fe has 6 O (4 at 2.00 and 2 at 2.04 Å) [FeO₆ octahedron]. O1 has 2 Fe at 2.00 Å (143° apart) and 2 Dy at 2.23 and 2.30 Å. O2 has 2 Fe at 2.00 and 2.04 Å (144° apart) and 3 Dy (1 at 2.28, 1 at 2.48 and 1 at 2.68 Å). The shortest Dy–Fe distance is 3.07 Å, Dy–Dy 3.71 Å and Fe–Fe 3.80 Å.", "Formation energy: −2.425 eV per atom, from hcp Dy (space group P6_3/mmc), ferromagnetic bcc Fe (space group Im-3m) and O₂ molecules.", "Magnetism: antiferromagnetic, with no net moment. Spins are opposed in all of the Fe–Fe pairs at 3.80 Å and in all at 3.85 Å. The spins form alternating (110) layers, 2.3 Å apart. The pairs that O bridges at over 140° are Fe–O–Fe at 3.80 Å (143°) and 3.85 Å (144°), all opposed. The moments within atomic spheres, whose radii are about 0.4 of each atom's shortest bond and so grow with it, are Fe ±3.54 μB. Dy's 4f moment is left out, since its 4f electrons are held in the core.", "This is the lowest state found from 30 collinear starts. On one structure close to the final one, rougher runs with fewer k-points give the states these energies in meV per Fe, by the share of Fe–Fe pairs that are opposed: this order (all at 3.80 Å and all at 3.85 Å), −248; none at 3.80 Å and all at 3.85 Å, −151; half at 3.80 Å and half at 3.85 Å, −91; none at 3.80 Å and half at 3.85 Å, −66; parallel, 0. With each relaxed and with the full k-points, this state lies 197 meV per Fe below parallel spins. The list leaves out further states, from −56 up. In the list, the states at −151, −66 and 0 are metals.", "Band gap (revPBE+D3): 0.63 eV, direct, at the zone-boundary point k = (0, 0.5, 0.5). Here k is in the reciprocal axes of the conventional cell."]}, "run_times": {"this_calculation": ["Our DFT code, revPBE+D3 single point, 22 runs (20 atoms): from 12 s (96 k-points, light settings) to 44 s (96 k-points, spin-polarised, light settings) on 4 vCPUs (Intel Xeon), summing to 13 min.", "Our DFT code, revPBE+D3 single point, 19 runs (spin-polarised): from 10 s to 37 s (both of those: 40 atoms, 48 k-points, light settings) on 16 vCPUs, summing to 7.0 min.", "Our DFT code, revPBE+D3 relaxation, 6 runs (spin-polarised): from 50 s (20 atoms, 96 k-points, 8 steps) to 22 min (40 atoms, 100 k-points, 13 steps) on 16 vCPUs, summing to 36 min.", "Our DFT code, revPBE+D3 single point with band energies, 2 runs (20 atoms, 180 k-points, spin-polarised): 29 s (bands at 28 k-points) and 50 s (bands at 166 k-points) on 16 vCPUs (Intel Xeon).", "s-dftd3, D3 dispersion energies at several volumes (20 atoms): 1 s on 4 vCPUs (AMD EPYC).", "Together these used 13 vCPU-hours."]}}